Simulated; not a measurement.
{"formula": "InGaBr4", "space_group": "P2/c", "property": "dielectric response", "method": {"name": "r²SCAN perturbation theory for the field, and r²SCAN+rVV10 finite displacements for the vibrations, at 0 K", "program": "dft", "known_error": "In our tests against measurements, in r²SCAN, electronic permittivities of main-group and closed-shell compounds were typically 4% too high (65 crystals)."}, "notes": ["The indices and the reflectance, at normal incidence, hold well below the gap and above the vibrations, and the polarisability is by Clausius and Mossotti's relation. A single permittivity is a mean over directions, and the single index and the reflectance follow from the mean electronic permittivity. The principal indices are listed lowest first, and the birefringence is their spread.", "Tensors have x along a and y in the plane of a and b, and a Born tensor is that of the atom at its site's listed position, with a row for each direction of the field. An element's sites are numbered in the structure's order.", "The listed frequencies are harmonic, at Γ and transverse, with each degenerate set given once. Stability away from Γ wasn't calculated.", "The remaining notes are on the crystal's structure and ground state.", "The gap of a halide in r²SCAN+rVV10 is typically 25 to 35% too narrow, by our tests."], "caution": "Some of these results are doubtful; see the notes after them.", "structure": {"cell": {"a": 8.679, "b": 7.332, "c": 13.027, "beta": 106.3}, "sites": [["In", "2e", 0, 0.0888, 0.25], ["In", "2f", 0.5, 0.6211, 0.25], ["Ga", "4g", 0.2843, 0.2127, 0.047], ["Br", "4g", 0.1531, 0.4267, 0.1264], ["Br", "4g", 0.1993, 0.2622, 0.8612], ["Br", "4g", 0.21, 0.0798, 0.5858], ["Br", "4g", 0.4394, 0.2598, 0.3921]], "relaxed_in": "r²SCAN+rVV10", "starting_structure": "a calculated one from the Materials Project"}, "values": {"static_permittivity": null, "electronic_permittivity": 3.8, "ionic_permittivity": null, "refractive_index": 1.95, "principal_refractive_indices": [1.935, 1.951, 1.96], "birefringence": 0.025, "reflectance_below_the_gap": 0.103, "electronic_polarisability_Å3_per_formula_unit": 22.9, "static_permittivity_tensor": null, "electronic_permittivity_tensor": [[3.82, 0, -0.04], [0, 3.81, 0], [-0.04, 0, 3.77]], "born_charges_e": [{"site": "In1", "mean": 2.02, "tensor": [[2.17, 0, -0.47], [0, 2.1, 0], [-0.27, 0, 1.77]]}, {"site": "In2", "mean": 2.04, "tensor": [[2.27, 0, 0.13], [0, 2.18, 0], [-0.04, 0, 1.68]]}, {"site": "Ga", "mean": 2.54, "tensor": [[2.31, 0.22, -0.03], [0.21, 2.38, 0.16], [-0.08, -0.04, 2.92]]}, {"site": "Br1", "mean": -1.16, "tensor": [[-1.24, -0.16, 0.2], [-0.1, -1.33, -0.28], [0.25, -0.32, -0.91]]}, {"site": "Br2", "mean": -1.23, "tensor": [[-0.89, -0.37, 0], [-0.38, -0.87, -0.07], [0.02, -0.08, -1.95]]}, {"site": "Br3", "mean": -1.14, "tensor": [[-0.98, 0.11, 0.29], [0.09, -1.47, -0.3], [0.25, -0.3, -0.95]]}, {"site": "Br4", "mean": -1.04, "tensor": [[-1.42, 0.04, -0.28], [0.06, -0.85, 0.32], [-0.29, 0.34, -0.84]]}], "infrared_active_frequencies_cm-1": [11, 17, 28, 33, 36, 42, 44, 46, 51, 52, 54, 58, 59, 63, 63, 73, 74, 82, 94, 95, 101, 102, 103, 106, 109, 204, 206, 259, 266, 267, 277, 278, 281], "permittivity_that_each_adds": null, "other_optical_frequencies_cm-1": [3, 22, 23, 27, 36, 37, 40, 42, 47, 47, 50, 52, 53, 56, 58, 61, 68, 69, 79, 83, 83, 84, 100, 103, 103, 106, 106, 113, 204, 206, 259, 260, 269, 270, 279, 281], "highest_polar_longitudinal_frequency_cm-1": 290}, "ground_state": {"method": "r²SCAN+rVV10", "program": "dft", "energy_above_hull_meV_per_atom": 0, "magnetic_order": "none"}, "notes_on_the_results": {"notes": ["The static permittivity is too unsure to count as a result. A polar vibration, at 11 cm⁻¹, is too near zero to tell whether the crystal would distort, since for such a vibration a real frequency under 20 cm⁻¹ can't be told from an imaginary one. As calculated, the static permittivity would be 10.0 along b, and from 13.9 to 14.5 in the plane of a and c, with a mean of 12.8. The polar vibrations' mean frequency, weighted by what each adds and taken over inverse squares, is only roughly 25 cm⁻¹.", "The lowest optical vibration's kinetic energy is 68% In and 31% Br, and the highest one's 61% Ga and 39% Br.", "The structure's symmetry forbids piezoelectricity."]}, "run_times": {"this_property": ["r²SCAN+rVV10 finite-difference Γ-point phonons with their ground state (24 atoms, 12 k-points): 3.7 min on 16 vCPUs (AMD EPYC).", "r²SCAN DFPT permittivity and Born charges with their ground state (24 atoms, 12 k-points, further k-points of its own for the field's response): 4 s on one H100 GPU.", "Together these used 59 vCPU-minutes and 4 s of an H100."]}}